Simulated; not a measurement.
{"formula": "LaCuAuGa2", "space_group": "Imm2", "property": "relaxed structure and formation energy", "method": {"name": "r²SCAN", "program": "our DFT code", "known_error": "On alloys and other crystals with few anions or none in our tests, it missed measured formation enthalpies by 0.05 eV per atom and volumes by 1.5% on average. Its competing phases and elements may have used any of our builds. Put on one zero, their energies agreed within 0.13 meV per atom in nine of ten, but about one magnetic run in fifty ended in another state."}, "notes": ["A learned potential took the relaxation's first steps, and DFT finished it. No distortion of lower symmetry was looked for, except any that an order of spins or orbitals brings, so the crystal may be unstable against one.", "The values with spin–orbit coupling rest on a further run, with no atom moved. All the others leave it out. In our tests on six compounds, our DFT code and VASP differed by 0.01 eV per atom on average in the coupling's effect on the formation energy.", "The hull is built from a list of measured and predicted phases of these elements, in the same method. Most of those were relaxed by a learned potential and then loosely by DFT, which in a few left the potential's cell as it was.", "In our tests the cohesive energies of 22 transition metals missed by 0.4 eV per atom on average, and a compound carries its elements' errors in proportion.", "The states at the Fermi level are averaged over about 0.1 eV.", "A label such as Ga1 counts that element's sites, in the structure's order.", "The formation energy is relative to double hcp La, fcc Cu, fcc Au and α-Ga.", "Our list of phases has no other structure of this formula, so none was compared."], "structure": {"cell": {"a": 4.367, "b": 4.402, "c": 10.251}, "sites": [["La", "2a", 0, 0, 0], ["Cu", "2a", 0, 0, 0.3785], ["Au", "2b", 0, 0.5, 0.2465], ["Ga", "2a", 0, 0, 0.6105], ["Ga", "2b", 0, 0.5, 0.7576]], "relaxed_in": "r²SCAN", "before_relaxation": {"source": "a calculated one from the Alexandria database", "space_group": "Imm2", "cell": {"a": 4.365, "b": 4.431, "c": 10.445}, "sites": [["La", "2a", 0, 0, 0], ["Cu", "2a", 0, 0, 0.3802], ["Au", "2b", 0, 0.5, 0.248], ["Ga", "2a", 0, 0, 0.609], ["Ga", "2b", 0, 0.5, 0.7568]]}}, "values": {"formation_energy_eV_per_atom": -0.571, "energy_above_hull_meV_per_atom": 76, "cohesive_energy_eV_per_atom": 3.96, "band_gap_eV": 0.0, "states_at_fermi_level_per_eV_per_atom": 0.57, "unenhanced_sommerfeld_coefficient_mJ_per_K2_per_mol_of_atoms": 1.34, "density_g_per_cm3": 9.08, "volume_Å3_per_atom": 19.71, "magnetic_order": "none", "formation_energy_with_spin_orbit_eV_per_atom": -0.582, "band_gap_with_spin_orbit_eV": 0.0, "states_at_fermi_level_with_spin_orbit_per_eV_per_atom": 0.55, "dimensions_of_bonding": 3, "is_polar": true, "nearest_neighbours_Å": {"Cu–Ga": 2.38, "Cu–Au": 2.58, "La–Ga": 3.3}, "neighbours": {"La": "8 Ga (4 at 3.30, 2 at 3.32 and 2 at 3.43 Å), 4 Cu at 3.34 Å and 4 Au (2 at 3.35 and 2 at 3.39 Å)", "Cu": "3 Ga (1 at 2.38 and 2 at 2.51 Å), 2 Au at 2.58 Å and 4 La at 3.34 Å", "Au": "2 Cu at 2.58 Å, 6 Ga (2 at 2.59 and 4 at 3.10 Å) and 4 La (2 at 3.35 and 2 at 3.39 Å) [distorted cuboctahedron]", "Ga1": "1 Cu at 2.38 Å, 2 Au at 2.59 Å, 2 Ga at 2.67 Å and 4 La at 3.30 Å", "Ga2": "2 Cu at 2.51 Å, 2 Ga at 2.67 Å, 4 Au at 3.10 Å and 4 La (2 at 3.32 and 2 at 3.43 Å) [distorted cuboctahedron]"}, "lowest_mixture_of_other_formulas": [{"formula": "La2Au3Ga5", "space_group": "Ibam", "share_of_atoms": 0.359, "formation_energy_eV_per_atom": -0.757, "structure_is_from": "Alexandria"}, {"formula": "LaCu9Ga4", "space_group": "I4/mcm", "share_of_atoms": 0.287, "formation_energy_eV_per_atom": -0.272, "structure_is_by_analogy": true}, {"formula": "LaAuGa", "space_group": "Imm2", "share_of_atoms": 0.277, "formation_energy_eV_per_atom": -0.905, "structure_is_from": "Alexandria"}, {"formula": "LaCuGa3", "space_group": "I4mm", "share_of_atoms": 0.077, "formation_energy_eV_per_atom": -0.608}], "energy_above_that_mixture_meV_per_atom": 76}, "notes_on_the_results": {"notes": ["No lower state came from starting with parallel or opposed spins."]}, "run_times": {"relaxation_and_ground_state": ["The learned potential PET-MAD, first guess at the structure, which DFT may not use (5 atoms): 9 s on 4 vCPUs (AMD EPYC).", "Our DFT code, r²SCAN single point, 10 runs: from 14 s (5 atoms, 320 k-points, light settings) to 52 s (10 atoms, 160 k-points, spin-polarised, light settings) on 4 vCPUs (Intel Xeon), summing to 4.0 min.", "Our DFT code, r²SCAN single point, 3 runs (10 atoms, spin-polarised, light settings): from 15 s (216 k-points) to 18 s (240 k-points) on 16 vCPUs (Intel Xeon), summing to 49 s.", "Our DFT code, r²SCAN relaxation (5 atoms, 432 k-points, 5 steps): 28 s on 4 vCPUs (Intel Xeon).", "Our DFT code, r²SCAN relaxation (5 atoms, 864 k-points, 5 steps): 16 s on 16 vCPUs (Intel Xeon).", "Our DFT code, r²SCAN single point with band energies (5 atoms, 480 k-points, bands at 348 k-points): 53 s on 4 vCPUs (Intel Xeon).", "Our DFT code, r²SCAN single point with density of states (5 atoms, 243 k-points, 1,944-point k-mesh for the density of states): 44 s on 4 vCPUs (Intel Xeon).", "Our DFT code, r²SCAN+SOC single point with density of states (5 atoms, 243 k-points, 1,944-point k-mesh for the density of states): 38 s on 16 vCPUs (Intel Xeon).", "Together these used 53 vCPU-minutes."]}}